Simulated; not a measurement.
{"formula": "Tl2GeTe5", "space_group": "P4/mbm", "property": "Bader charges", "method": {"name": "r²SCAN+rVV10, with Bader's analysis of the density", "program": "our DFT code", "known_error": "In our tests on over 100 crystals, our DFT code's and VASP's mean charges of an element differed by 0.01 e in the median, and by about 0.3 e at most, in perchlorates, where our DFT code's match a calculation with all the electrons."}, "notes": ["Sites are numbered by element in the order of the structure's list, and are given only where an element's atoms differ by 0.05 e or more.", "A Bader charge is not an oxidation state: in a salt it's usually smaller, and in an alloy it also counts how the atoms share the space.", "Our own script averages the atoms' charges, and gives any maximum of the density on a bond between two like atoms of a non-metal or metalloid to those atoms.", "Electrons between the atoms, as in an electride, count as an atom's unless the density has a maximum there.", "The values leave out spin–orbit coupling.", "The remaining notes are on the crystal's structure and ground state.", "The ground state's band edges weren't searched for again with spin–orbit coupling, so its gap with that may be too wide. The ground state's two gaps alone don't show whether spin–orbit coupling has inverted the bands."], "caution": "The crystal's structure or ground state is in some doubt; see the notes after the results.", "structure": {"cell": {"a": 8.312, "c": 14.965}, "sites": [["Tl", "4e", 0, 0, 0.12], ["Tl", "4e", 0, 0, 0.3764], ["Ge", "4f", 0, 0.5, 0.1191], ["Te", "4f", 0, 0.5, 0.3721], ["Te", "4g", 0.1673, 0.6673, 0], ["Te", "4h", 0.3108, 0.8108, 0.5], ["Te", "8k", 0.3197, 0.8197, 0.2198]], "relaxed_in": "r²SCAN+rVV10", "starting_structure": "a calculated one from the Materials Project"}, "values": {"mean_charges_e": {"Tl": 0.47, "Ge": 0.41, "Te": -0.27}, "charges_of_unlike_sites_e": {"Tl1": 0.44, "Tl2": 0.51, "Te1": 0.07, "Te2": -0.3, "Te3": -0.34, "Te4": -0.39}, "mean_basin_volumes_Å3": {"Tl": 29.5, "Ge": 19.3, "Te": 36.0}}, "ground_state": {"method": "r²SCAN+rVV10", "program": "our DFT code", "energy_above_hull_meV_per_atom": 0, "magnetic_order": "none"}, "notes_on_the_results": {"notes": ["The remaining notes are on the crystal's structure and ground state.", "Learned potentials relaxed some other structures of this formula and put them higher, and DFT didn't calculate them, so one may still be lower.", "The ground state's bands, in r²SCAN+rVV10, touch or overlap only slightly, and that functional can close a real gap."]}, "run_times": {"this_property": ["Our DFT code, r²SCAN+rVV10 single point with Bader charges (32 atoms, 75 k-points): 52 s on 16 vCPUs (Intel Xeon)."]}}